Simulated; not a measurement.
{"formula": "Sc6NpO12", "space_group": "R-3", "property": "effective masses", "method": {"name": "r²SCAN without spin–orbit coupling or phonons, as the bare bands' conductivity masses, averaged over each edge's carriers at 300 K", "program": "The DFT code and BoltzTraP2 26.3.1"}, "notes": ["A carrier's mass is the harmonic mean over directions.", "The distance to the next band is the least at one k-point, among the states within 0.1 eV of the edge.", "A density-of-states mass is that of one band with both spins which would hold as many carriers.", "The moments are held in their order, which a real crystal may have lost at 300 K. Another order, even of nearly the same energy, can halve or double a heavy mass.", "Values are capped at 50 mₑ. A heavier mass is only rough, and the interpolation's noise can make it far too light.", "In reality an actinide's 5f bands are much changed by spin–orbit coupling and by correlation, which are left out, so the figures for any edge that is made of them are only a rough guide.", "Coordinates of k are in the reciprocal axes of the conventional cell.", "The remaining notes are on the crystal's structure and ground state.", "A partly filled 5f shell has several states in r²SCAN, and a calculation can end in one that is up to 0.1 eV per atom above the lowest, with another gap and another ranking of the magnetic orders.", "The ground state's moments on neptunium are the spins alone, without the orbital moments that spin–orbit coupling brings. The real moments on neptunium, and their order, may be quite different, or they may vanish.", "r²SCAN puts the filled 5f levels of neptunium too high and the empty ones too low, so the real gap may be much wider than r²SCAN's, as it was by 1.5 to 2 eV in our tests of three dioxides.", "With spin–orbit coupling a gap in r²SCAN is usually too narrow, so it needn't be nearer the real one than the gap without.", "r²SCAN can choose the wrong magnetic order, or give one to a crystal that really has none."], "caution": "Some of these results are doubtful; see the notes after them.", "structure": {"cell": {"a": 9.405, "c": 8.795}, "sites": [["Sc", "18f", 0.0286, 0.2455, 0.6363], ["Np", "3a", 0, 0, 0], ["O", "18f", 0.0212, 0.1955, 0.8779], ["O", "18f", 0.0228, 0.2137, 0.3925]], "relaxed_in": "r²SCAN", "starting_structure": "a calculated one from the Alexandria database"}, "values": {"electron_mass_mₑ": "over 50", "electron_masses_by_direction_mₑ": {"in the ab plane": "over 50", "along c": "over 50"}, "electron_density_of_states_mass_mₑ": 24, "effective_density_of_conduction_states_at_300_K_per_cm3": 2.9e+21, "conduction_bottom_at": "zone-boundary point k = (0.5, 0, 0.5)", "distance_to_the_next_conduction_band_of_its_spin_eV": 0.0, "distance_to_the_conduction_bottom_of_the_other_spin_eV": 0.08, "hole_mass_mₑ": "over 50", "hole_masses_by_direction_mₑ": {"in the ab plane": "over 50", "along c": "over 50"}, "hole_density_of_states_mass_mₑ": 21, "effective_density_of_valence_states_at_300_K_per_cm3": 2.5e+21, "valence_top_at": "Γ", "distance_to_the_next_valence_band_of_its_spin_eV": 0.66, "distance_to_the_valence_top_of_the_other_spin_eV": 0.62}, "ground_state": {"method": "r²SCAN", "program": "dft", "energy_above_hull_meV_per_atom": 0, "magnetic_order": "ferromagnetic", "kind_of_order_is_decided_in_this_method": false}, "notes_on_the_results": {"notes": ["Electrons, whose edge lies at the zone-boundary point k = (0.5, 0, 0.5): 54 mₑ in the ab plane and 60 along c, with a harmonic mean of 56. Their density-of-states mass, that of one band with both spins which would hold as many carriers as all their valleys do, is 23.8 mₑ. At the edge's own wavevector, the next band of its spin lies 0.07 eV higher. Among the states within 0.1 eV of the edge, that vertical distance falls to zero. The other spin's edge lies about 0.08 eV higher.", "The valence band comes within 0.02 eV of its top at the zone-boundary point k = (0.5, 0, 0.5) too.", "Holes, whose edge lies at Γ: 160 mₑ in the ab plane and 170 along c, with a harmonic mean of 160. Their band comes within 0.02 eV of that edge at the zone-boundary point k = (0.5, 0, 0.5), where the gap counts as direct. Their density-of-states mass, that of one band with both spins which would hold as many carriers as all their valleys do, is 21.5 mₑ. At the edge's own wavevector, the next band of its spin lies 0.67 eV lower. Among the states within 0.1 eV of the edge, that vertical distance falls to about 0.66 eV. The other spin's edge lies about 0.62 eV lower.", "HSE06 puts a band edge in another valley, so the masses may differ from these.", "The gap of these bands, 2.22 eV, is well under HSE06's, 4.02, so their edges may be other states than the real ones, or have other shapes.", "The remaining notes are on the crystal's structure and ground state.", "The magnetic order is undecided, since the lowest states are too close to rank with confidence."], "on_the_method": {"known_error": "We have no test on magnets or on bands as narrow as its electrons' and holes', whose masses depend strongly on the functional, and whose real carriers often hop as small polarons."}}, "run_times": {"this_property": ["r²SCAN single point with band energies, 5 runs (19 atoms, 160 k-points, spin-polarised): from 28 s (bands at 1 k-point) to 1.7 min (bands at 320 k-points) on 16 vCPUs, summing to 4.0 min.", "BoltzTraP2, band interpolation and Boltzmann transport (19 atoms, 8 bands, 50 irreducible k-points): 5 s on 4 vCPUs (AMD EPYC).", "Together these used 65 vCPU-minutes."]}}